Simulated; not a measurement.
{"formula": "Mg2Al2Te5", "space_group": "P-3m1", "property": "spin–orbit splittings at the band edges", "method": {"name": "r²SCAN with spin–orbit coupling", "program": "dft", "known_error": "In our tests on 11 semiconductors with no atom heavier than tellurium, r²SCAN's split-off energies were typically 5% under the measured ones (in Carrier and Wei, arXiv:cond-mat/0403409), while its gaps are usually too narrow, and its spin splittings have had only one test against measurement (Sakano et al., arXiv:1205.3005)."}, "notes": ["The bands, and so the gap, were made self-consistent with spin–orbit coupling, with no atom moved.", "The crystal has an inversion, which with time reversal keeps every level twofold, so no band's spins are split.", "The remaining notes are on the crystal's structure and ground state.", "Without spin–orbit coupling, a narrow gap in r²SCAN+rVV10 of a compound of Sb, Te, Hg or Tl can be too wide as well as too narrow.", "With spin–orbit coupling a gap in r²SCAN+rVV10 is usually too narrow, so it needn't be nearer the real one than the gap without."], "structure": {"cell": {"a": 4.215, "c": 17.465}, "sites": [["Mg", "2d", "1/3", "2/3", 0.099], ["Al", "2d", "1/3", "2/3", 0.6697], ["Te", "1a", 0, 0, 0], ["Te", "2d", "1/3", "2/3", 0.3978], ["Te", "2d", "1/3", "2/3", 0.8139]], "relaxed_in": "r²SCAN+rVV10", "starting_structure": "a calculated one from the Alexandria database"}, "values": {"r²SCAN_gap_without_the_coupling_eV": 1.15, "r²SCAN_gap_with_the_coupling_eV": 0.89, "valence_top_at": "Γ", "conduction_bottom_at": "M", "valence_spin_splitting_meV": 0, "valence_spin_splitting_coefficient_α_eV_Å": 0, "conduction_spin_splitting_meV": 0, "conduction_spin_splitting_coefficient_α_eV_Å": 0}, "ground_state": {"method": "r²SCAN+rVV10", "program": "dft", "energy_above_hull_meV_per_atom": 32, "magnetic_order": "none"}, "notes_on_the_results": {"notes": ["Without the coupling, neither edge is a threefold level that lies clear of the other bands, so no split-off energy is given."]}, "run_times": {"this_property": ["r²SCAN single point, 2 runs (9 atoms): 8 s (36 k-points) and 10 s (225 k-points) on 4 vCPUs (AMD EPYC).", "r²SCAN single point with band energies, 3 runs (9 atoms, 36 k-points): from 7 s (bands at 12 k-points) to 15 s (bands at 49 k-points) on 4 vCPUs (AMD EPYC), summing to 37 s.", "r²SCAN+SOC single point with band energies (9 atoms, 36 k-points, with a search for the band edges over many further k-points): 9 s on 16 vCPUs (AMD EPYC).", "Together these used 6.1 vCPU-minutes."]}}